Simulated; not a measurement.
{"formula": "Gd3CuSiS7", "space_group": "P6_3", "property": "surface energy and band edges", "of": {"face": "(1 0 -1 0)", "termination": "S, with S at 0.53 Å and Gd at 1.03 Å beneath it as cut"}, "method": {"name": "r²SCAN on a slab, with HSE06 for the band edges that are marked so", "program": "dft", "known_error": "Magnets with a gap are untested, and on ten faces of other crystals ionisation energies were on average 0.8 eV too low in r²SCAN and 0.4 eV off in HSE06, and up to 1.7 and 1.1 too low."}, "notes": ["The slab was started in the crystal's magnetic order, and no other was tried at the face.", "The moments are sizes, for each element's outermost atoms, however deep those lie. Each is within a sphere whose radius is about 0.4 of its atom's shortest bond, so a change in that bond at the face changes the value by that alone.", "The cut breaks 14.0 Gd–S (2.81 to 3.01 Å) bonds per nm², for the two new faces together.", "The slab's atoms weren't shaken in DFT, so any distortion that orders the orbitals at the face may have been missed. In our tests with a U on six faces whose ions have a choice of orbitals, shaking lowered two surface energies, by 12 and 23%.", "The slab is bare and stoichiometric. A learned potential (PET-OMat, with Tb for Gd) chose its cut and starting positions, from which r²SCAN relaxed it, with its middle held. A reconstruction may have been missed.", "The remaining notes are on the crystal's structure and ground state.", "The gap in r²SCAN is typically 20 to 30% too narrow, by our tests.", "r²SCAN can choose the wrong magnetic order, or give one to a crystal that really has none."], "caution": "The crystal's structure or ground state is in some doubt; see the notes after the results.", "structure": {"cell": {"a": 9.976, "c": 5.72}, "sites": [["Gd", "6c", 0.1271, 0.3571, 0], ["Cu", "2a", 0, 0, 0.4634], ["Si", "2b", "1/3", "2/3", 0.5888], ["S", "2b", "1/3", "2/3", 0.2217], ["S", "6c", 0.0911, 0.2544, 0.4771], ["S", "6c", 0.1088, 0.5851, 0.7349]], "relaxed_in": "r²SCAN", "starting_structure": "a calculated one from the Materials Project", "slab": {"atoms": 72, "thickness_A": 25.9, "surface_cell": {"a": 5.72, "b": 9.98, "gamma": 90.0}}}, "values": {"surface_energy_J_per_m2": 0.67, "ionisation_energy_eV": 5.77, "electron_affinity_eV": 3.87, "ionisation_energy_hse06_eV": 6.24, "electron_affinity_hse06_eV": 3.64, "gap_at_face_eV": 1.9, "tensile_surface_stress_averaged_over_directions_N_per_m": 0.9, "outer_atoms_move_out_from_slab_middle_A": {"S": -0.02}, "moment_within_spheres_of_topmost_atoms_μB": {"Gd": 6.93}, "their_moment_within_spheres_in_the_crystal_μB": {"Gd": 6.97}}, "ground_state": {"method": "r²SCAN", "program": "dft", "energy_above_hull_meV_per_atom": 0, "magnetic_order": "ferrimagnetic", "kind_of_order_is_decided_in_this_method": false}, "notes_on_the_results": {"notes": ["The remaining notes are on the crystal's structure and ground state.", "The magnetic order is undecided, since the lowest states are too close to rank with confidence.", "The gap depends on the order: in r²SCAN and on the same k-points, another state, with opposed spins and no net moment, has a gap that is 0.05 eV wider."]}, "run_times": {"this_property": ["The learned potential PET-OMat, first guess at the structure, which DFT may not use (24 atoms): 9 s on 4 vCPUs (Intel Xeon).", "The learned potential PET-OMat, screening and relaxations of candidate slabs, 5 runs: from 57 s (at most 96 atoms, 1 face) to 5.2 min (at most 96 atoms, 12 faces) on 16 vCPUs, summing to 13 min.", "r²SCAN relaxation in a fixed cell, 9 runs (spin-polarised, cell with vacuum): from 55 s (72 atoms, 3 k-points, 5 steps) to 12 min (120 atoms, 8 k-points, 6 steps) on 16 vCPUs, summing to 45 min.", "r²SCAN single point, 24 runs (spin-polarised): from 16 s (24 atoms, 36 k-points) to 10 min (72 atoms, 36 k-points, cell with vacuum) on 16 vCPUs, summing to 71 min.", "r²SCAN single point, 2 runs (spin-polarised, cell with vacuum): 35 min (120 atoms, 30 k-points) and 75 min (72 atoms, 36 k-points) on 32 vCPUs (Intel Xeon).", "r²SCAN single point with band energies, 4 runs (spin-polarised): from 16 s (24 atoms, 36 k-points, bands at 1 k-point) to 22 min (120 atoms, 10 k-points, bands at 18 k-points, cell with vacuum) on 16 vCPUs, summing to 40 min.", "HSE06 single point with band energies (24 atoms, 36 k-points, bands at 3 k-points, spin-polarised): 3.4 min on 32 vCPUs (Intel Xeon).", "HSE06 single point, 4 runs (spin-polarised, cell with vacuum): from 5.0 min (48 atoms, 6 k-points) to 19 min (48 atoms, 9 k-points) on 16 vCPUs, summing to 42 min.", "Together these used 117 vCPU-hours.", "These runs were for 7 cuts of its faces together."]}}